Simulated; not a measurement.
{"formula": "V3Mo4", "space_group": "R-3", "property": "Bader charges", "method": {"name": "r²SCAN, with Bader's analysis of the density", "program": "our DFT code", "known_error": "In our tests on over 100 crystals, our DFT code's and VASP's mean charges of an element differed by 0.01 e in the median, and by about 0.3 e at most, in perchlorates, where our DFT code's match a calculation with all the electrons."}, "notes": ["Sites are numbered by element in the order of the structure's list, and are given only where an element's atoms differ by 0.05 e or more.", "A Bader charge is not an oxidation state: in a salt it's usually smaller, and in an alloy it also counts how the atoms share the space.", "Our own script averages the atoms' charges, and gives any maximum of the density on a bond between two like atoms of a non-metal or metalloid to those atoms.", "Electrons between the atoms, as in an electride, count as an atom's unless the density has a maximum there."], "structure": {"cell": {"a": 11.494, "c": 5.32}, "sites": [["V", "18f", 0.0481, 0.2392, 0.1653], ["Mo", "3a", 0, 0, 0], ["Mo", "3b", 0, 0, 0.5], ["Mo", "18f", 0.0478, 0.2393, 0.6677]], "relaxed_in": "r²SCAN", "starting_structure": "a calculated one from the Alexandria database"}, "values": {"mean_charges_e": {"V": 0.66, "Mo": -0.5}, "charges_of_unlike_sites_e": {"Mo1": -0.47, "Mo2": -0.18, "Mo3": -0.56}, "mean_basin_volumes_Å3": {"V": 10.8, "Mo": 17.3}}, "ground_state": {"method": "r²SCAN", "program": "our DFT code", "energy_above_hull_meV_per_atom": 6, "magnetic_order": "none"}, "run_times": {"this_property": ["Our DFT code, r²SCAN single point with Bader charges (14 atoms, 490 k-points): 30 s on 16 vCPUs (AMD EPYC)."]}}